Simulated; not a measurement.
{"formula": "Ag4Au2Ga", "space_group": "P-1", "property": "plasma frequency and Fermi velocity", "method": {"name": "r²SCAN", "program": "The DFT code and BoltzTraP2 26.3.1", "known_error": "In our tests on 28 metals, its plasma frequencies missed the measured ones by 13% in the median and were mostly too high, most of all in the magnets Fe and FeSn, at 1.7 and 2.6 times the measured."}, "notes": ["The sums over the Fermi surface are at 300 K, without spin–orbit coupling. The plasma frequency is Drude's, unscreened. All electrons are taken to have one mean free path λ, which isn't calculated. Correlations that make electrons heavier are left out."], "caution": "Some of these results are doubtful; see the notes after them.", "values": {"plasma_frequency_eV": 6.39, "rms_fermi_velocity_1e5_m_per_s": 9.72, "resistivity_times_mean_free_path_1e-16_ohm_m2": 12.3, "lowest_plasma_frequency_eV": 6.17, "highest_plasma_frequency_eV": 6.51, "resistivity_times_mean_free_path_along_best_axis_1e-16_ohm_m2": 11.6, "resistivity_times_mean_free_path_along_worst_axis_1e-16_ohm_m2": 13.2}, "structure": {"cell": {"a": 5.035, "b": 6.463, "c": 7.668, "alpha": 91, "beta": 89.39, "gamma": 105.28}, "sites": [["Ag", "2i", 0.2852, 0.35, 0.7859], ["Ag", "2i", 0.2858, 0.8614, 0.2908], ["Ag", "2i", 0.4296, 0.2817, 0.4315], ["Ag", "2i", 0.4278, 0.7839, 0.9284], ["Au", "1a", 0, 0, 0], ["Au", "1g", 0, 0.5, 0.5], ["Au", "2i", 0.1435, 0.4291, 0.1456], ["Ga", "2i", 0.1287, 0.9122, 0.6529]], "relaxed_in": "r²SCAN", "starting_structure": "a calculated one from the Alexandria database"}, "ground_state": {"method": "r²SCAN", "program": "dft", "energy_above_hull_meV_per_atom": 50, "magnetic_order": "none"}, "notes_on_the_results": {"notes": ["The plasma frequency is 6.51 eV at 5° from [1−1−1], 6.48 at 15° from [101] and 6.17 at 11° from [110], with a root mean square of 6.39. On their own k-mesh, these sums have 0.28 states per eV and atom at the Fermi level.", "The resistivity times λ is 11.6 × 10⁻¹⁶ Ω m² at 17° from [101], 12.1 at 7° from [1−1−1] and 13.2 at 12° from [110], with a harmonic mean of 12.3.", "A check of the slopes at some points suggests that the interpolation makes the plasma frequency about 3% too low."]}, "run_times": {"this_property": ["r²SCAN single point with band energies, 29 runs (14 atoms, 192 k-points): from 23 s (bands at 586 k-points) to 2.2 min (bands at 638 k-points) on 16 vCPUs, summing to 26 min.", "BoltzTraP2, band interpolation and Boltzmann transport, 3 runs (14 atoms): from 10 s (6 bands, 163 irreducible k-points) to 16 s (7 bands, 1,190 irreducible k-points) on 4 vCPUs (AMD EPYC), summing to 38 s.", "BoltzTraP2, band interpolation and Boltzmann transport, 2 runs (14 atoms, 7 bands): 35 s (3,512 irreducible k-points) and 3.7 min (9,578 irreducible k-points) on 32 vCPUs (AMD EPYC).", "Together these used 9.4 vCPU-hours."]}}